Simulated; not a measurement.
{"formula": "SrSnF4", "space_group": "P4/nmm", "property": "lattice thermal conductivity", "of": {"temperature_K": 300}, "method": {"name": "harmonic phonons by finite displacements in r²SCAN+rVV10", "program": "Our DFT code for the forces and phonopy 4.13 for the interpolation, with our own scripts for the force constants and sums", "known_error": "In our tests of r²SCAN, 11 of 136 crystals with a measured structure had an imaginary mode, and in 7 crystals whose lowest mode was at 20i to 73i cm⁻¹, VASP's lay within 9 cm⁻¹ of it."}, "notes": ["The values leave out spin–orbit coupling.", "The remaining notes are on the crystal's structure and ground state.", "The gap of a halide in r²SCAN+rVV10 is typically 25 to 35% too narrow, by our tests."], "caution": "Some of these results are doubtful; see the notes after them.", "values": {"conductivity_W_per_m_K": null}, "structure": {"origin_choice": 2, "cell": {"a": 4.232, "c": 10.268}, "sites": [["Sr", "2c", 0.25, 0.25, 0.1224], ["Sn", "2c", 0.25, 0.25, 0.628], ["F", "2a", 0.75, 0.25, 0], ["F", "2c", 0.25, 0.25, 0.8291], ["F", "4f", 0.75, 0.25, 0.303]], "relaxed_in": "r²SCAN+rVV10", "starting_structure": "a calculated one from the Materials Cloud three-dimensional crystals database, as copied in the data set Massive Atomic Diversity"}, "ground_state": {"method": "r²SCAN+rVV10", "program": "our DFT code", "energy_above_hull_meV_per_atom": 15, "magnetic_order": "none"}, "notes_on_the_results": {"notes": ["No conductivity was calculated, since the Boltzmann equation needs every phonon to be real.", "There are imaginary modes at 2 of the 8 wavevectors that were calculated. The lowest calculated mode is 71i cm⁻¹ at M. It has 100% of its kinetic energy on F, and moves the atoms mostly perpendicular to c. F moves furthest. So the crystal would distort at 0 K, unless zero-point motion prevents it. Heat can make such a structure stable, which harmonic phonons can't show.", "The remaining notes are on the crystal's structure and ground state.", "Learned potentials relaxed some other structures of this formula and put them higher, and DFT didn't calculate them, so one may still be lower."]}, "run_times": {"this_property": ["Our DFT code, r²SCAN+rVV10 single point, 11 runs (12 atoms, 64 k-points): 10 to 17 s each on 4 vCPUs (AMD EPYC), summing to 2.8 min.", "Our DFT code, r²SCAN+rVV10 single point, 36 runs: from 8 s (24 atoms, 32 k-points) to 26 s (48 atoms, 16 k-points) on 16 vCPUs (AMD EPYC), summing to 8.6 min.", "Our DFT code, r²SCAN DFPT permittivity and Born charges with their ground state (12 atoms, 64 k-points, further k-points of its own for the field's response): 9 s on 16 vCPUs (Intel Xeon).", "phonopy, phonon spectrum and thermal properties from given force constants (12 atoms): 4 s on 4 vCPUs (Intel Xeon).", "phonopy, phonon density of states from given force constants (12 atoms): 2 s on 4 vCPUs (Intel Xeon).", "Together these used 2.5 vCPU-hours."]}}